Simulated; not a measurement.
{"material": "amorphous Si₃N₄", "defect": "Os in place of Si", "method": "These results are calculated by density functional theory, in the hybrid HSE06 unless a key names another functional. The film is modelled by 6 periodic cells, with no surface, which were chosen from 32 for a low energy, a wide gap and few dangling bonds. First learned NEP potentials quenched them from the melt at about 20 K/ps and a chosen density, with springs against gas molecules, and the learned PET-MAD-S 1.6 annealed those. r²SCAN then aged each by keeping whichever of over 100 local disturbances lowered it, and r²SCAN+rVV10 relaxed it to zero stress. Plain r²SCAN then relaxed its atoms once more. Each site is a random Si atom of a cell. The film only relaxes about the defect, and isn't melted or annealed with it, so an impurity that was there during growth may be bonded otherwise. Our plane-wave PAW DFT code relaxed each charge at fixed volume and spin, first in r²SCAN (500 eV) from distorted starts and from the neighbouring charges' structures, and then in HSE06 (450 eV) from the best of those, at Γ. Spin–orbit coupling and zero-point motion are left out. Charged cells have Kumagai and Oba's correction, and vertical levels that of Gake et al., both in our own code, with the film's dielectric constants from perturbation theory in r²SCAN, at Γ in one to three of its cells.", "known_error": "In our tests, mostly on vacancies, H and main-group guests in oxides and nitrides, a site's thermodynamic level in HSE06 moved by 0.05 eV in VASP at the same structures (root mean square), by 0.2 in a cell four times as large, and by 0.2 with 60% more starts, which moved a mean of six sites by 0.1. Most hardly moved, and a few by 1 eV or more. Those starts moved HSE06's vertical levels by 0.4 eV, and formation energies in both HSE06 and r²SCAN by 0.2, apart from two sites in Si₃N₄. Where we compared them, HSE06's gaps of such cells lay from about 1.5 eV under measured ones (SiO₂ and AlN) to about 1 over (Nb₂O₅), so whether a level near an edge is in a real film's gap isn't settled.", "check_against_measurements": "We found no measured level of an identified defect in an amorphous nitride. In HSE06, eleven vertical levels in amorphous oxides were 0.9 eV from measured absorption, photoemission and detrapping energies (root mean square), which misses our bar of 0.6, though an absorption also has the attraction that these leave out. The error in a change was 1.2 eV, against 2.1 for predicting none. HSE06's thermodynamic levels in two silicate glasses failed against redox potentials in melts: under 80% of pairs were in order, and changes were worse than predicting none. A melt compensates each charge and these cells don't, and the errors follow the defect's charge, by about 1 eV for each unit.", "definitions": "A level is the Fermi level at which two relaxed charges are equal in energy, whatever barrier lies between them. A vertical level keeps the atoms of its first charge, and has no attraction between electron and hole. Each method's edges are its own highest filled and lowest empty levels of the same cell with nothing added. They can be tail states, and they and the film's own traps can lie on the miscoordinated atoms that a fast quench leaves. U is the level at which a charge gains an electron less that at which it loses one. It is given only at sites where every carrier is on or beside the defect, and the spin on the Os changes in both steps with no bond between anions made or broken, so its mean needn't be the difference of the mean levels. A carrier counts as spread if under about half of it lies in a sphere of 15 atoms' volume. So small a cell can't hold a shallow, hydrogen-like state. A state with no unpaired electron is spin-restricted. Each method has its own state of each charge, which is the lowest that it found, except that one with a spread carrier has to be 0.7 eV lower to count, and one with a carrier trapped elsewhere 0.5 eV. Charges that weren't tried can be lower, as the film itself can trap further carriers. A bond is any contact within 0.45 Å of the covalent radii's sum that no third atom bridges at over 80°. Formation energies have the Fermi level at the method's own valence edge, and exchange atoms with hcp Os and Si. They leave out what the glass itself gained, where undoing the defect shows a gain. If the Os held all the change, its formal valence would be the charge plus 4. An atom's spin or share is that in its Voronoi cell.", "charges_tried": ["+2", "+1", "0", "−1", "−2"], "site": "4 of 6", "place_angstrom": [9.53, 2.9, 0.5], "bonds_of_the_Si_that_was_there_in_r2scan": "N at 1.68, N at 1.71, N at 1.72, N at 1.94 Å", "the_host_cells_atoms_by_number_of_bonds_in_r2scan": {"N": {"2": 3, "3": 56, "4": 5}, "Si": {"4": 46, "5": 2}}, "structure_before_relaxing_made_from_the_r2scan_host": {"lattice_angstrom": [[10.895, -0.11, -0.23], [-0.111, 10.593, 0.037], [-0.231, 0.037, 10.568]], "positions_angstrom": {"N1": [8.18, 4.23, 0.93], "N2": [6.52, 0.1, 9.46], "N3": [7.82, 9.2, 4.79], "N4": [3.16, 2.53, 0.58], "N5": [0.16, 4.86, 8.09], "N6": [5.73, 0.32, 6.84], "N7": [5.23, 3.56, 2.25], "N8": [5.9, 0.13, 4.06], "N9": [1.57, 10.33, 7.78], "N10": [7.11, 6.58, 0.59], "N11": [5.29, 4.15, 7.15], "N12": [2.09, 9.65, 10.44], "N13": [7.27, 9.54, 2.02], "N14": [4.32, 7.58, 6.56], "N15": [3.23, 3.65, 5.17], "N16": [2.48, 4.24, 2.72], "N17": [7.47, 2.34, 8.16], "N18": [1.25, 0.19, 2.22], "N19": [9.86, 2.35, 6.88], "N20": [9.54, 6.27, 9.98], "N21": [8.59, 1.46, 0.4], "N22": [4.88, 6.47, 9.06], "N23": [1.02, 7.09, 6.51], "N24": [9.58, 3.28, 4.01], "N25": [4.81, 5.26, 4.49], "N26": [6.9, 1.74, 2.34], "N27": [1.92, 1.7, 6.45], "N28": [6.91, 8.38, 7.76], "N29": [8.71, 10.39, 7.96], "N30": [4.51, 9.2, 8.72], "N31": [4.66, 8.19, 0.63], "N32": [4.71, 6.1, 1.79], "N33": [8.92, 7.16, 2.11], "N34": [7.29, 5.13, 8.63], "N35": [2.18, 9.92, 4.8], "N36": [9.76, 3.53, 9.56], "N37": [10.87, 2.75, 1.55], "N38": [7.17, 5.26, 3.31], "N39": [8.37, 8.78, 10.25], "N40": [5.85, 2.62, 10.38], "N41": [7.79, 4.11, 5.99], "N42": [1.22, 1.8, 4.05], "N43": [1.27, 2.48, 8.97], "N44": [5.33, 8.03, 3.6], "N45": [9.33, 7.93, 6.5], "N46": [3.6, 4.05, 9.38], "N47": [-0.28, 8.82, 8.97], "N48": [2.66, 8.55, 2.48], "N49": [1.31, 4.8, 0.21], "N50": [10.42, 10.21, 5.78], "N51": [2.99, 6.85, 4.39], "N52": [9.47, 0.51, 3.03], "N53": [5.72, 2.46, 4.88], "N54": [2.82, 5.52, 7.28], "N55": [0.02, 5.5, 2.73], "N56": [2.38, 7.81, 8.79], "N57": [3.78, 1.49, 3.0], "N58": [8.13, 1.24, 5.53], "N59": [3.88, 1.31, 8.79], "N60": [9.49, 5.95, 4.81], "N61": [0.95, 4.51, 5.32], "N62": [0.29, 7.95, 4.06], "N63": [0.25, 8.2, 1.18], "N64": [6.75, 6.78, 5.57], "Si65": [7.53, 9.54, 8.91], "Si66": [2.08, 3.61, 10.06], "Si67": [6.29, 0.96, 5.51], "Si68": [5.5, 5.11, 2.94], "Si69": [5.27, 7.87, 7.98], "Si70": [10.62, 7.15, 2.35], "Si71": [8.03, 5.71, 1.96], "Si72": [4.94, 7.01, 5.02], "Si73": [5.34, 6.65, 0.23], "Si74": [1.35, 0.1, 6.06], "Si75": [7.65, 8.09, 6.18], "Si76": [7.79, 5.53, 4.99], "Si77": [4.2, 5.05, 8.19], "Si78": [5.13, 0.16, 8.33], "Si79": [10.46, 7.28, 5.35], "Si80": [6.63, 3.06, 1.33], "Si81": [-0.21, 3.17, 8.38], "Si82": [4.85, 3.74, 5.55], "Si83": [8.1, 0.59, 1.91], "Si84": [1.75, 2.88, 5.28], "Si85": [2.38, 0.58, 3.5], "Si86": [2.02, 8.28, 4.08], "Si87": [7.11, 1.65, 9.69], "Si88": [3.44, 8.7, 9.91], "Si89": [10.62, 5.05, 9.49], "Si90": [6.99, 3.97, 7.55], "Si91": [8.9, 2.9, 5.45], "Si92": [9.89, 9.35, 7.28], "Si93": [7.93, 5.56, 10.0], "Si94": [7.91, 8.21, 1.15], "Si95": [9.12, -0.08, 4.68], "Si96": [0.98, 4.37, 1.87], "Si97": [1.35, 9.15, 8.96], "Si98": [4.19, 7.75, 2.26], "Si99": [2.68, 7.22, 7.19], "Si100": [3.54, 2.98, 2.14], "Si101": [11.0, 1.32, 2.58], "Si102": [2.93, 5.1, 4.26], "Si103": [5.48, 1.63, 3.37], "Si104": [6.51, 9.3, 3.63], "Si105": [1.56, 9.36, 1.39], "Si106": [1.18, 5.39, 6.84], "Si107": [2.27, 1.35, 8.1], "Si108": [10.42, 4.69, 4.07], "Si109": [8.53, 1.32, 7.27], "Si110": [9.9, 7.98, 10.1], "Si111": [4.21, 2.55, 9.93], "Os112": [9.53, 2.9, 0.5]}}, "gap_in_hse06_ev": 4.14, "gap_in_r2scan_ev": 3.26, "levels": [{"charges": "+2/+1", "above_valence_edge_in_hse06_ev": -0.28, "below_conduction_edge_in_hse06_ev": 4.42, "above_valence_edge_in_r2scan_ev": -0.57, "notes_on_hse06": ["Here it lies below the valence edge, so charge +2 is at best metastable."]}, {"charges": "+1/0", "above_valence_edge_in_hse06_ev": 0.83, "below_conduction_edge_in_hse06_ev": 3.31, "above_valence_edge_in_r2scan_ev": 0.42}, {"charges": "0/−1", "above_valence_edge_in_hse06_ev": 1.35, "below_conduction_edge_in_hse06_ev": 2.79, "above_valence_edge_in_r2scan_ev": 0.91}, {"charges": "−1/−2", "above_valence_edge_in_hse06_ev": 2.53, "below_conduction_edge_in_hse06_ev": 1.61, "above_valence_edge_in_r2scan_ev": 2.02}], "vertical_levels": [{"from_charge": "+2", "to_charge": "+1", "above_valence_edge_in_hse06_ev": 0.35, "below_conduction_edge_in_hse06_ev": 3.78}, {"from_charge": "+1", "to_charge": "0", "above_valence_edge_in_hse06_ev": 1.53, "below_conduction_edge_in_hse06_ev": 2.61}, {"from_charge": "0", "to_charge": "+1", "above_valence_edge_in_hse06_ev": 0.15, "below_conduction_edge_in_hse06_ev": 3.99}, {"from_charge": "0", "to_charge": "−1", "above_valence_edge_in_hse06_ev": 2.97, "below_conduction_edge_in_hse06_ev": 1.16}, {"from_charge": "−1", "to_charge": "0", "above_valence_edge_in_hse06_ev": 0.61, "below_conduction_edge_in_hse06_ev": 3.53}, {"from_charge": "−1", "to_charge": "−2", "above_valence_edge_in_hse06_ev": 3.27, "below_conduction_edge_in_hse06_ev": 0.86}, {"from_charge": "−2", "to_charge": "−1", "above_valence_edge_in_hse06_ev": 1.79, "below_conduction_edge_in_hse06_ev": 2.35}], "u_by_charge_in_hse06_ev": {"+1": 1.11, "0": 0.52, "−1": 1.18}, "states_in_hse06": [{"charge": "+2", "unpaired_electrons": 0, "carriers": "on or beside the defect", "formation_energy_in_r2scan_ev": 6.59, "correction_included_in_hse06_ev": 1.2, "bonds_of_the_added_Os": "N at 1.80, N at 1.82, N at 1.84, N at 2.01 Å", "other_minima": [{"uncorrected_energy_over_this_in_hse06_ev": -0.28, "unpaired_electrons": 2, "carriers": "some trapped elsewhere in the film"}], "unpaired_electrons_tried_in_either_method": [0, 2], "starts": {"HSE06": 2, "r²SCAN": 17}, "largest_force_ev_per_angstrom": 0.013, "relaxed_positions_of_atoms_that_moved_over_0.15_angstrom": {"N1": [8.06, 4.33, 0.91], "N37": [11.06, 2.73, 1.58], "Si96": [1.1, 4.49, 1.87], "Os112": [9.5, 2.95, 0.71]}}, {"charge": "+1", "unpaired_electrons": 1, "carriers": "on or beside the defect", "lowest_of_the_charges_tried_at_fermi_levels": "below 0.83 eV", "formation_energy_in_r2scan_ev": 6.02, "correction_included_in_hse06_ev": 0.39, "bonds_of_the_added_Os": "N at 1.83, N at 1.86, N at 1.92, N at 2.03 Å", "atoms_with_most_spin": [{"atom": "Os112", "spin": 0.52}, {"atom": "N21", "spin": 0.23, "from_the_added_atom_angstrom": 1.9, "bonds": "Si at 1.80, Si at 1.83, Os at 1.92 Å"}, {"atom": "N36", "spin": 0.1, "from_the_added_atom_angstrom": 1.9, "bonds": "Si at 1.78, Si at 1.79, Os at 1.86 Å"}], "other_minima": [{"uncorrected_energy_over_this_in_hse06_ev": 0.88, "unpaired_electrons": 3}], "unpaired_electrons_tried_in_either_method": [1, 3], "starts": {"HSE06": 2, "r²SCAN": 18}, "largest_force_ev_per_angstrom": 0.01, "relaxed_positions_of_atoms_that_moved_over_0.15_angstrom": {"N1": [7.98, 4.35, 0.93], "N37": [11.09, 2.7, 1.61], "Os112": [9.52, 3.04, 0.75]}}, {"charge": "0", "unpaired_electrons": 0, "carriers": "on or beside the defect", "lowest_of_the_charges_tried_at_fermi_levels": "above 0.83 eV and below 1.35 eV", "formation_energy_in_r2scan_ev": 6.44, "bonds_of_the_added_Os": "N at 1.86, N at 1.88, N at 2.03, N at 2.05 Å", "other_minima": [{"uncorrected_energy_over_this_in_hse06_ev": 0.09, "unpaired_electrons": 2}], "unpaired_electrons_tried_in_either_method": [0, 2, 4], "starts": {"HSE06": 2, "r²SCAN": 13}, "largest_force_ev_per_angstrom": 0.028, "relaxed_positions_of_atoms_that_moved_over_0.15_angstrom": {"N1": [7.91, 4.4, 0.95], "N10": [7.07, 6.73, 0.57], "N37": [11.08, 2.68, 1.66], "Si71": [7.89, 5.85, 1.97], "Os112": [9.52, 3.17, 0.78]}}, {"charge": "−1", "unpaired_electrons": 1, "carriers": "on or beside the defect", "lowest_of_the_charges_tried_at_fermi_levels": "above 1.35 eV and below 2.53 eV", "formation_energy_in_r2scan_ev": 7.35, "correction_included_in_hse06_ev": 0.01, "bonds_of_the_added_Os": "N at 1.95, N at 2.11, N at 2.12, N at 2.13 Å", "atoms_with_most_spin": [{"atom": "Os112", "spin": 0.7}, {"atom": "N37", "spin": 0.16, "from_the_added_atom_angstrom": 1.9, "bonds": "Si at 1.71, Si at 1.73, Os at 1.95 Å"}], "unpaired_electrons_tried_in_either_method": [1, 3, 5], "starts": {"HSE06": 1, "r²SCAN": 16}, "largest_force_ev_per_angstrom": 0.023, "relaxed_positions_of_atoms_that_moved_over_0.15_angstrom": {"N1": [7.81, 4.46, 0.83], "N10": [6.91, 6.96, 0.76], "N24": [9.49, 3.26, 3.85], "N34": [7.39, 5.2, 8.53], "N36": [9.68, 3.73, 9.72], "N37": [11.3, 2.6, 1.68], "N42": [1.24, 1.62, 4.24], "N55": [-0.05, 5.37, 2.63], "N61": [0.82, 4.39, 5.39], "Si71": [7.8, 5.94, 1.8], "Si89": [10.79, 5.13, 9.58], "Si93": [8.35, 4.99, 9.78], "Si96": [1.11, 4.3, 1.89], "Si101": [11.1, 1.21, 2.64], "Os112": [9.54, 3.29, 1.21]}}, {"charge": "−2", "unpaired_electrons": 0, "carriers": "on or beside the defect", "lowest_of_the_charges_tried_at_fermi_levels": "above 2.53 eV", "formation_energy_in_r2scan_ev": 9.37, "correction_included_in_hse06_ev": 0.46, "bonds_of_the_added_Os": "N at 2.05, N at 2.17, N at 2.22, N at 2.22, N at 2.49, N at 2.53 Å", "other_minima": [{"uncorrected_energy_over_this_in_hse06_ev": 0.47, "unpaired_electrons": 2}], "unpaired_electrons_tried_in_either_method": [0, 2, 4], "starts": {"HSE06": 2, "r²SCAN": 16}, "largest_force_ev_per_angstrom": 0.021, "relaxed_positions_of_atoms_that_moved_over_0.15_angstrom": {"N1": [7.69, 4.5, 0.76], "N10": [6.91, 7.0, 0.77], "N18": [1.3, 0.08, 2.29], "N21": [8.58, 1.61, 0.48], "N24": [9.49, 3.26, 3.85], "N31": [4.5, 8.19, 0.63], "N34": [7.43, 5.21, 8.49], "N36": [9.68, 3.74, 9.72], "N37": [11.33, 2.59, 1.68], "N42": [1.23, 1.58, 4.27], "N55": [-0.06, 5.36, 2.64], "N61": [0.81, 4.38, 5.41], "Si71": [7.83, 5.91, 1.78], "Si89": [10.78, 5.12, 9.6], "Si93": [8.34, 4.96, 9.78], "Os112": [9.5, 3.45, 1.32]}}]}